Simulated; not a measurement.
{"formula": "AgInTeS", "space_group": "I2_12_12_1", "property": "surface energy and band edges", "of": {"face": "(1 0 1)", "termination": "half a plane of S, with Ag at 0.84 Å beneath it as cut"}, "method": {"name": "r²SCAN+rVV10 on a slab", "program": "dft"}, "notes": ["The cut leaves half of one plane on each side, and a face that ends in a whole plane can have very different values.", "The cut breaks 4.7 Ag–Te (2.81 Å), 2.4 Ag–S (2.55 Å) and 2.4 In–S (2.51 Å) bonds per nm², for the two new faces together.", "The slab is bare and stoichiometric. A learned potential (PET-OMat) chose its cut and starting positions, from which r²SCAN+rVV10 relaxed it.", "The values leave out spin–orbit coupling.", "The remaining notes are on the crystal's structure and ground state.", "r²SCAN+rVV10 puts Cu's and Ag's filled d levels too high, so such a compound's gap is typically 0.6 to 1.1 eV too narrow, and can close.", "With spin–orbit coupling a gap in r²SCAN+rVV10 is usually too narrow, so it needn't be nearer the real one than the gap without."], "caution": "Some of these results are doubtful; see the notes after them.", "structure": {"cell": {"a": 6.017, "b": 6.318, "c": 11.949}, "sites": [["Ag", "4c", 0, 0.25, 0.0927], ["In", "4c", 0, 0.25, 0.6194], ["Te", "4a", 0.7733, 0, 0.25], ["S", "4b", 0.25, 0.975, 0]], "relaxed_in": "r²SCAN+rVV10", "starting_structure": "a calculated one, made by putting other elements into a structure from the Materials Project or the Crystallography Open Database and relaxing it with the learned potential PET-OMat", "slab": {"atoms": 48, "thickness_A": 16.1, "surface_cell": {"a": 6.32, "b": 13.38, "gamma": 90.0}}}, "values": {"surface_energy_J_per_m2": null, "ionisation_energy_eV": null, "electron_affinity_eV": null}, "ground_state": {"method": "r²SCAN+rVV10", "program": "dft", "energy_above_hull_meV_per_atom": 44, "magnetic_order": "none"}, "notes_on_the_results": {"notes": ["More than 3.5 Å below the face, neighbouring atoms move 0.6 Å against each other as the slab relaxes, so it may no longer be a piece of this crystal. So its figures are unreliable, and none is given as a value."], "on_the_method": {"known_error": "None applies, since it gives no value."}}, "run_times": {"this_property": ["The learned potential PET-OMat, first guess at the structure, which DFT may not use (8 atoms): 13 s on 4 vCPUs (AMD EPYC).", "The learned potential PET-OMat, screening and relaxations of candidate slabs, 3 runs (at most 128 atoms): from 72 s (1 face) to 4.5 min (14 faces) on 16 vCPUs (AMD EPYC), summing to 7.2 min.", "r²SCAN+rVV10 single point, 12 runs: from 11 s (16 atoms, 105 k-points) to 68 s (40 atoms, 16 k-points, cell with vacuum) on 16 vCPUs, summing to 7.2 min.", "r²SCAN+rVV10 single point, 3 runs (8 atoms): from 24 s (128 k-points) to 40 s (140 k-points) on 4 vCPUs (Intel Xeon), summing to 1.7 min.", "r²SCAN+rVV10 relaxation in a fixed cell, 6 runs (cell with vacuum): from 22 s (24 atoms, 9 k-points, 7 steps) to 92 s (48 atoms, 8 k-points, 9 steps) on 16 vCPUs, summing to 5.8 min.", "r²SCAN+rVV10 single point with band energies, 2 runs (bands at 20 k-points, cell with vacuum): 2.0 min (32 atoms, 20 k-points) and 2.3 min (40 atoms, 16 k-points) on 16 vCPUs (Intel Xeon).", "r²SCAN+rVV10 single point with band energies (8 atoms, 75 k-points, bands at 1 k-point): 14 s on 4 vCPUs (Intel Xeon).", "HSE06 single point with band energies (8 atoms, 75 k-points, bands at 2 k-points): 15 s on 16 vCPUs (AMD EPYC).", "HSE06 single point (8 atoms, 75 k-points): 45 s on 16 vCPUs (AMD EPYC).", "HSE06 single point, 2 runs (24 atoms, 9 k-points, cell with vacuum): 1.9 to 2.1 min each on 16 vCPUs (Intel Xeon).", "Together these used 8.0 vCPU-hours.", "These runs were for 4 cuts of its faces together."]}}